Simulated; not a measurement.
{"material": "NiB on 6H-SiC(000-1)", "family": "contacts to silicon carbide", "design": {"semiconductor": "6H-SiC", "face": "(000-1)", "contact": "NiB"}, "name": "NiB on 6H-SiC(000-1)", "semiconductor": "6H-SiC", "semiconductor_face": "(000-1)", "contact": "NiB", "contact_structure": "relaxed from COD 9008947", "contact_space_group": "Cmcm", "spin": "none, so any magnetic order is left out", "terminating_element": null, "segregated_element": null, "method": "Periodic cells of alternating semiconductor and contact, each with two interfaces and its own orientation of the contact, which takes the strain. The learned potential PET-MAD chose each cell's endings and arrangement. Our DFT code then relaxed all but the semiconductor's middle in r²SCAN (PAW, 480 eV). A barrier joins r²SCAN's Fermi level to the bulk's HSE06 band edges through the electrostatic potential in that middle, with spin–orbit coupling in the valence edge. It is the named face's, and the interface energy is the mean of that face's and the opposite one's. The interface energy is against the bulk semiconductor and the strained contact, whose strain energy is the learned potential's, at the chemical potentials given, which are in the middle of any range that is left free, and against the pure element for any added atoms. That with no reservoir has each cell at the potentials that favour it least, of those that the two crystals allow. A relaxation has settled once its forces are under 0.12 eV/Å and the next step promises under 0.03 eV, or once they are under 0.35 eV/Å and two steps have gained under 0.03 eV.", "check_against_measurements": {"summary": "This method failed its comparison with measurements on such contacts. Against 8 published barriers of cleanly laid or reacted contacts on bare 6H-SiC, it was 0.39 eV off (root mean square), and 0.18 eV too high on average. Seven more, on oxygen-covered 3C-SiC, were 0.71 eV too low. Over all 15, the difference between two contacts was 0.51 eV off, which is worse than the 0.41 eV of predicting none, and had the right sign in only 12 of 23 pairs that differ by 0.2 eV or more. Most compounds, and interface energies, are unchecked. The calculated gaps are 0.11 to 0.14 eV under the measured ones in Hara's thesis (Kyoto University). So these values are this method's, and aren't known to be a real contact's.", "properties": {}}, "notes": ["on this polar face the barrier is rough, as the potential's slope in the semiconductor's middle is followed in a straight line to the face", "every interface is clean and at 0 K; the search lets the outer 3 to 4 Å of each crystal mix, which for a reactive metal can take up most or all of the contact, as that may be only 11 Å thick", "the search is short and can miss the lowest arrangement, and the barriers have no image lowering or band bending", "the k-mesh is shifted to leave out the zone's centre, so states at a band's very edge aren't sampled; a negative barrier means that the Fermi level lies in the band, and its size is rough", "VASP supplied the band edges' small steps from the k-mesh to the true extrema, and the spin–orbit shift", "the search could add or remove outer atoms, so the element that meets the contact needn't be the one that usually ends this face"], "electron_barrier_eV": 0.76, "hole_barrier_eV": 2.15, "hse06_band_gap_eV": 2.91, "interface_energy_J_per_m2": 1.29, "interface_energy_with_no_reservoir_J_per_m2": 1.91, "values_are": "means over the cells", "cells_without_a_result": 0, "barrier_standard_error_eV": 0.19, "barrier_standard_error_is": "from these cells' scatter", "chemical_potentials_against_the_elements_eV": {"Si": -0.36, "C": -0.36, "Ni": -0.25, "B": -0.25}, "cells": [{"contact_face": "(021)", "contact_strains_percent": [0.2, -4.6], "area_angstrom2": 65.6, "formula": "C64B48Ni60Si72", "electron_barrier_eV": 0.4, "hole_barrier_eV": 2.51, "interface_energy_J_per_m2": 1.25, "rough_electron_barrier_at_the_opposite_face_eV": 1.59, "k_mesh": [4, 4, 1], "largest_force_eV_per_angstrom": 0.099, "relaxation_settled": true, "thickest_mixed_layer_angstrom": 0.0, "contact_atoms": 108, "contact_atoms_over_3.6_angstrom_from_the_semiconductors": 73, "structure_from_the_learned_potential": {"lattice_angstrom": [[-3.077, 5.329, 0.0], [-7.692, -7.993, 0.0], [3.646, -0.359, 35.479]], "species": ["Ni", "Ni", "Ni", "Ni", "Ni", "Ni", "Ni", "Ni", "Ni", "Ni", "B", "B", "B", "B", "B", "B", "B", "B", "B", "B", "Ni", "Ni", "Ni", "Ni", "Ni", "Ni", "Ni", "Ni", "Ni", "Ni", "Si", "Si", "Si", "Si", "Si", "Si", "Si", "Si", "C", "C", "C", "C", "C", "C", "C", "C", "Si", "Si", "Si", "Si", "Si", "Si", "Si", "Si", "C", "C", "C", "C", "C", "C", "C", "C", "Si", "Si", "Si", "Si", "Si", "Si", "Si", "Si", "C", "C", "C", "C", "C", "C", "C", "C", "Si", "Si", "Si", "Si", "Si", "Si", "Si", "Si", "C", "C", "C", "C", "C", "C", "C", "C", "Si", "Si", "Si", "Si", "Si", "Si", "Si", "Si", "C", "C", "C", "C", "C", "C", "C", "C", "Si", "Si", "Si", "Si", "Si", "Si", "Si", "Si", "C", "C", "C", "C", "C", "C", "C", "C", "Si", "Si", "Si", "Si", "Si", "Si", "Si", "Si", "C", "C", "C", "C", "C", "C", "C", "C", "Si", "Si", "Si", "Si", "Si", "Si", "Si", "Si", "C", "C", "C", "C", "C", "C", "C", "C", "Si", "Si", "Si", "Si", "Si", "Si", "Si", "Si", "Ni", "Ni", "Ni", "Ni", "Ni", "Ni", "Ni", "Ni", "Ni", "Ni", "B", "B", "B", "B", "B", "B", "B", "B", "Ni", "Ni", "Ni", "Ni", "Ni", "Ni", "Ni", "Ni", "Ni", "Ni", "B", "B", "B", "B", "B", "B", "B", "B", "B", "B", "Ni", "Ni", "Ni", "Ni", "Ni", "Ni", "Ni", "Ni", "Ni", "Ni", "B", "B", "B", "B", "B", "B", "B", "B", "B", "B", "Ni", "Ni", "Ni", "Ni", "Ni", "Ni", "Ni", "Ni", "Ni", "Ni", "B", "B", "B", "B", "B", "B", "B", "B", "B", "B"], "cartesian_positions_angstrom": [[-9.642, -3.802, -14.986], [-2.858, 1.523, -14.976], [-8.717, -1.114, -14.967], [-4.71, -3.765, -14.93], [-3.782, -1.119, -14.928], [-8.112, -7.196, -14.81], [-7.194, -4.52, -14.797], [-4.415, 3.457, -14.784], [-6.259, -1.832, -14.777], [-5.325, 0.833, -14.772], [-8.007, -2.812, -13.96], [-8.95, -5.496, -13.941], [-7.062, -0.115, -13.915], [-2.17, -0.163, -13.887], [-3.072, -2.782, -13.848], [-9.667, -2.303, -13.344], [-5.674, -4.974, -13.319], [-2.897, 3.018, -13.321], [-3.8, 0.383, -13.3], [-4.734, -2.287, -13.273], [-7.355, -5.952, -12.732], [-6.383, -3.284, -12.722], [-3.66, 4.736, -12.714], [-5.421, -0.578, -12.687], [-4.552, 2.087, -12.631], [-7.976, -1.32, -12.604], [-8.946, -3.973, -12.597], [-3.988, -3.984, -12.499], [-2.181, 1.355, -12.495], [-3.061, -1.283, -12.389], [-1.522, -0.866, -10.461], [-7.684, -6.2, -10.449], [-6.162, -3.542, -10.436], [-4.643, -0.87, -10.426], [-6.115, 1.777, -10.421], [-7.678, -0.917, -10.391], [-3.107, 1.794, -10.386], [-9.23, -3.569, -10.373], [-3.078, -1.763, -9.806], [-4.61, -4.446, -9.801], [-1.538, 0.906, -9.787], [-9.241, -1.786, -9.762], [-3.092, 3.556, -9.75], [-4.613, 0.883, -9.738], [-7.679, -4.441, -9.746], [-6.141, -1.784, -9.738], [-3.075, -1.768, -7.889], [-4.611, -4.44, -7.886], [-1.538, 0.896, -7.882], [-9.233, -1.776, -7.87], [-3.084, 3.558, -7.864], [-7.687, -4.44, -7.864], [-6.15, -1.78, -7.861], [-4.616, 0.887, -7.859], [-4.606, -2.664, -7.256], [-3.073, 0.002, -7.254], [-4.622, 2.668, -7.25], [-6.147, -5.328, -7.249], [-0.006, 0.005, -7.246], [-1.541, 2.668, -7.248], [-6.155, -0.0, -7.247], [-7.693, -2.664, -7.244], [-7.691, -2.664, -5.352], [-6.154, 0.0, -5.353], [-4.616, 2.667, -5.353], [-6.15, -5.327, -5.354], [-4.611, -2.665, -5.356], [-3.074, 0.0, -5.355], [-9.23, -5.328, -5.353], [0.001, 0.004, -5.352], [-9.228, -1.774, -4.718], [-4.613, -4.439, -4.718], [-3.076, -1.775, -4.719], [-7.691, -4.441, -4.72], [-6.151, -1.776, -4.72], [-4.614, 0.889, -4.722], [-3.077, 3.555, -4.72], [-1.539, 0.889, -4.719], [-9.23, -1.776, -2.831], [-4.615, -4.441, -2.831], [-3.077, -1.776, -2.831], [-7.692, -4.441, -2.831], [-6.153, -1.776, -2.831], [-4.615, 0.888, -2.831], [-3.077, 3.553, -2.831], [-1.538, 0.888, -2.831], [-7.692, -6.217, -2.204], [-6.153, -3.553, -2.204], [-4.615, -0.888, -2.204], [-9.23, -3.553, -2.204], [-7.692, -0.888, -2.204], [-6.153, 1.776, -2.204], [-1.538, -0.888, -2.204], [-3.077, 1.776, -2.204], [-7.692, -6.217, -0.317], [-6.153, -3.553, -0.317], [-4.615, -0.888, -0.317], [-9.23, -3.553, -0.317], [-7.692, -0.888, -0.317], [-6.153, 1.776, -0.317], [-1.538, -0.888, -0.317], [-3.077, 1.776, -0.317], [-7.692, -2.664, 0.307], [-6.153, 0.0, 0.307], [-4.615, 2.664, 0.307], [-6.153, -5.329, 0.307], [-4.615, -2.664, 0.307], [-3.077, 0.0, 0.307], [-9.23, -5.329, 0.307], [0.0, 0.0, 0.307], [-7.692, -2.664, 2.2], [-6.153, 0.0, 2.2], [-4.615, 2.664, 2.2], [-6.153, -5.329, 2.2], [-4.615, -2.664, 2.2], [-3.077, 0.0, 2.2], [-9.23, -5.329, 2.2], [0.0, 0.0, 2.2], [-7.692, -6.217, 2.831], [-6.153, -3.553, 2.831], [-4.615, -0.888, 2.831], [-9.23, -3.553, 2.831], [-7.692, -0.888, 2.831], [-6.153, 1.776, 2.831], [-1.538, -0.888, 2.831], [-3.077, 1.776, 2.831], [-7.699, -6.209, 4.71], [-6.144, -3.557, 4.706], [-4.604, -0.893, 4.712], [-9.237, -3.544, 4.71], [-7.691, -0.899, 4.715], [-6.155, 1.764, 4.711], [-1.544, -0.89, 4.713], [-3.074, 1.781, 4.709], [-9.246, -1.77, 5.356], [-4.617, -4.459, 5.362], [-3.072, -1.797, 5.365], [-7.69, -4.424, 5.339], [-6.138, -1.785, 5.345], [-4.609, 0.89, 5.334], [-3.082, 3.56, 5.349], [-1.539, 0.889, 5.358], [-7.692, -4.4, 7.207], [-4.596, 0.883, 7.201], [-6.126, -1.783, 7.217], [-3.089, 3.566, 7.222], [-9.274, -1.758, 7.234], [-4.621, -4.49, 7.245], [-1.543, 0.884, 7.239], [-3.056, -1.825, 7.25], [-9.233, -5.298, 7.807], [-3.074, -0.034, 7.819], [-7.7, -2.602, 7.829], [-6.121, -0.014, 7.837], [-4.611, -2.724, 7.884], [-6.2, -5.321, 7.897], [-4.573, 2.641, 7.911], [-0.025, -0.004, 7.917], [-9.075, -5.13, 9.632], [-3.391, -0.183, 9.647], [-7.738, -2.248, 9.654], [-5.771, -0.042, 9.696], [-4.558, -3.001, 9.746], [-6.482, -5.345, 9.802], [-4.396, 2.618, 9.833], [-0.129, -0.056, 9.839], [-1.924, -0.859, 11.136], [-7.82, -3.859, 11.136], [-6.019, 1.677, 11.148], [-9.313, -1.793, 11.193], [-2.652, 3.571, 11.264], [-0.932, 1.518, 11.291], [-6.939, -0.893, 11.298], [-4.48, -1.499, 11.329], [-3.458, 1.131, 11.4], [-5.412, -4.286, 11.434], [-6.136, -2.549, 12.104], [-4.379, 2.721, 12.144], [-7.076, -5.487, 12.187], [-2.918, -2.058, 12.628], [-7.809, -2.22, 12.637], [-8.748, -4.889, 12.675], [-1.992, 0.521, 12.688], [-6.874, 0.553, 12.689], [-8.648, -0.509, 13.456], [-4.635, -3.018, 13.458], [-9.517, -3.129, 13.47], [-2.836, 2.266, 13.501], [-3.721, -0.385, 13.536], [-7.062, -3.871, 13.606], [-5.314, 1.55, 13.648], [-1.288, -1.131, 13.654], [-6.227, -1.139, 13.695], [-8.087, -6.542, 13.726], [-3.035, -2.07, 14.473], [-2.126, 0.554, 14.494], [-7.029, 0.577, 14.466], [-8.876, -4.783, 14.477], [-7.952, -2.171, 14.47], [-4.68, -1.578, 15.011], [-3.763, 1.081, 15.02], [-5.572, -4.28, 14.991], [-2.823, 3.745, 15.001], [-9.59, -1.644, 15.006], [-4.586, 2.797, 15.821], [-0.594, 0.1, 15.828], [-5.507, 0.135, 15.811], [-7.333, -5.225, 15.802], [-6.43, -2.579, 15.805], [-7.973, -0.639, 16.0], [-3.981, -3.265, 16.015], [-8.904, -3.308, 16.032], [-3.07, -0.609, 16.049], [-2.131, 2.048, 16.018], [-4.834, -1.563, 16.826], [-3.906, 1.114, 16.837], [-5.738, -4.248, 16.817], [-2.982, 3.754, 16.833], [-6.668, -6.909, 16.82], [-6.446, -1.066, 17.354], [-5.526, 1.614, 17.367], [-7.362, -3.744, 17.357], [-1.526, -1.062, 17.376], [-8.287, -6.399, 17.364], [-3.295, -2.004, 18.18], [-2.367, 0.663, 18.179], [-7.288, 0.648, 18.159], [-9.14, -4.692, 18.173], [-8.212, -2.027, 18.161], [-6.684, -5.424, 18.363], [-5.763, -2.75, 18.366], [-10.684, -2.757, 18.377], [-4.839, -0.07, 18.382], [-3.921, 2.588, 18.394], [-6.603, -1.035, 19.164], [-5.679, 1.64, 19.181], [-7.531, -3.712, 19.166], [-1.682, -1.022, 19.189], [-8.451, -6.366, 19.179], [-8.234, -0.541, 19.703], [-4.231, -3.185, 19.703], [-9.16, -3.215, 19.729], [-3.305, -0.5, 19.728], [-2.391, 2.145, 19.748]]}, "structure_relaxed_in_r2scan": {"lattice_angstrom": [[-3.077, 5.329, 0.0], [-7.692, -7.993, 0.0], [3.649, -0.377, 35.468]], "species": ["Ni", "Ni", "Ni", "Ni", "Ni", "Ni", "Ni", "Ni", "Ni", "Ni", "B", "B", "B", "B", "B", "B", "B", "B", "B", "B", "Ni", "Ni", "Ni", "Ni", "Ni", "Ni", "Ni", "Ni", "Ni", "Ni", "Si", "Si", "Si", "Si", "Si", "Si", "Si", "Si", "C", "C", "C", "C", "C", "C", "C", "C", "Si", "Si", "Si", "Si", "Si", "Si", "Si", "Si", "C", "C", "C", "C", "C", "C", "C", "C", "Si", "Si", "Si", "Si", "Si", "Si", "Si", "Si", "C", "C", "C", "C", "C", "C", "C", "C", "Si", "Si", "Si", "Si", "Si", "Si", "Si", "Si", "C", "C", "C", "C", "C", "C", "C", "C", "Si", "Si", "Si", "Si", "Si", "Si", "Si", "Si", "C", "C", "C", "C", "C", "C", "C", "C", "Si", "Si", "Si", "Si", "Si", "Si", "Si", "Si", "C", "C", "C", "C", "C", "C", "C", "C", "Si", "Si", "Si", "Si", "Si", "Si", "Si", "Si", "C", "C", "C", "C", "C", "C", "C", "C", "Si", "Si", "Si", "Si", "Si", "Si", "Si", "Si", "C", "C", "C", "C", "C", "C", "C", "C", "Si", "Si", "Si", "Si", "Si", "Si", "Si", "Si", "Ni", "Ni", "Ni", "Ni", "Ni", "Ni", "Ni", "Ni", "Ni", "Ni", "B", "B", "B", "B", "B", "B", "B", "B", "Ni", "Ni", "Ni", "Ni", "Ni", "Ni", "Ni", "Ni", "Ni", "Ni", "B", "B", "B", "B", "B", "B", "B", "B", "B", "B", "Ni", "Ni", "Ni", "Ni", "Ni", "Ni", "Ni", "Ni", "Ni", "Ni", "B", "B", "B", "B", "B", "B", "B", "B", "B", "B", "Ni", "Ni", "Ni", "Ni", "Ni", "Ni", "Ni", "Ni", "Ni", "Ni", "B", "B", "B", "B", "B", "B", "B", "B", "B", "B"], "cartesian_positions_angstrom": [[-9.642, -3.81, -14.97], [-2.87, 1.518, -14.936], [-8.719, -1.128, -14.941], [-4.719, -3.784, -14.901], [-3.794, -1.132, -14.887], [-8.104, -7.221, -14.812], [-7.19, -4.542, -14.795], [-4.407, 3.451, -14.784], [-6.259, -1.842, -14.765], [-5.331, 0.818, -14.759], [-7.998, -2.835, -13.943], [-8.938, -5.512, -13.929], [-7.06, -0.135, -13.894], [-2.165, -0.174, -13.872], [-3.067, -2.8, -13.846], [-9.674, -2.332, -13.315], [-5.685, -4.99, -13.27], [-2.887, 3.017, -13.295], [-3.795, 0.38, -13.255], [-4.737, -2.286, -13.242], [-7.355, -5.974, -12.736], [-6.373, -3.286, -12.729], [-3.678, 4.721, -12.692], [-5.431, -0.576, -12.676], [-4.551, 2.089, -12.651], [-7.983, -1.342, -12.593], [-8.945, -3.988, -12.578], [-3.992, -3.99, -12.485], [-2.186, 1.355, -12.466], [-3.09, -1.308, -12.373], [-1.503, -0.858, -10.462], [-7.672, -6.195, -10.461], [-6.15, -3.537, -10.457], [-4.647, -0.857, -10.439], [-6.115, 1.776, -10.42], [-7.685, -0.908, -10.397], [-3.111, 1.802, -10.398], [-9.239, -3.559, -10.386], [-3.073, -1.757, -9.81], [-4.613, -4.442, -9.784], [-1.531, 0.913, -9.783], [-9.242, -1.784, -9.753], [-3.089, 3.558, -9.74], [-4.611, 0.889, -9.734], [-7.675, -4.432, -9.761], [-6.14, -1.778, -9.752], [-3.074, -1.762, -7.897], [-4.611, -4.438, -7.888], [-1.535, 0.902, -7.887], [-9.233, -1.777, -7.877], [-3.083, 3.559, -7.869], [-7.684, -4.436, -7.881], [-6.147, -1.776, -7.876], [-4.616, 0.892, -7.864], [-4.604, -2.66, -7.252], [-3.07, 0.008, -7.248], [-4.621, 2.672, -7.241], [-6.146, -5.326, -7.244], [-0.003, 0.007, -7.238], [-1.536, 2.674, -7.244], [-6.152, 0.003, -7.24], [-7.688, -2.66, -7.241], [-7.69, -2.662, -5.356], [-6.154, 0.002, -5.354], [-4.618, 2.67, -5.354], [-6.15, -5.326, -5.357], [-4.61, -2.662, -5.358], [-3.073, 0.003, -5.356], [-9.228, -5.325, -5.356], [-0.001, 0.005, -5.353], [-9.23, -1.774, -4.713], [-4.614, -4.438, -4.713], [-3.077, -1.772, -4.712], [-7.69, -4.439, -4.713], [-6.151, -1.776, -4.715], [-4.614, 0.89, -4.715], [-3.078, 3.555, -4.714], [-1.539, 0.892, -4.712], [-9.23, -1.776, -2.831], [-4.615, -4.441, -2.831], [-3.077, -1.776, -2.831], [-7.692, -4.441, -2.831], [-6.153, -1.776, -2.831], [-4.615, 0.888, -2.831], [-3.077, 3.553, -2.831], [-1.538, 0.888, -2.831], [-7.692, -6.217, -2.204], [-6.153, -3.553, -2.204], [-4.615, -0.888, -2.204], [-9.23, -3.553, -2.204], [-7.692, -0.888, -2.204], [-6.153, 1.776, -2.204], [-1.538, -0.888, -2.204], [-3.077, 1.776, -2.204], [-7.692, -6.217, -0.317], [-6.153, -3.553, -0.317], [-4.615, -0.888, -0.317], [-9.23, -3.553, -0.317], [-7.692, -0.888, -0.317], [-6.153, 1.776, -0.317], [-1.538, -0.888, -0.317], [-3.077, 1.776, -0.317], [-7.692, -2.664, 0.307], [-6.153, 0.0, 0.307], [-4.615, 2.664, 0.307], [-6.153, -5.329, 0.307], [-4.615, -2.664, 0.307], [-3.077, 0.0, 0.307], [-9.23, -5.329, 0.307], [0.0, 0.0, 0.307], [-7.692, -2.664, 2.2], [-6.153, 0.0, 2.2], [-4.615, 2.664, 2.2], [-6.153, -5.329, 2.2], [-4.615, -2.664, 2.2], [-3.077, 0.0, 2.2], [-9.23, -5.329, 2.2], [0.0, 0.0, 2.2], [-7.692, -6.217, 2.831], [-6.153, -3.553, 2.831], [-4.615, -0.888, 2.831], [-9.23, -3.553, 2.831], [-7.692, -0.888, 2.831], [-6.153, 1.776, 2.831], [-1.538, -0.888, 2.831], [-3.077, 1.776, 2.831], [-7.7, -6.206, 4.714], [-6.145, -3.555, 4.714], [-4.606, -0.891, 4.716], [-9.238, -3.541, 4.715], [-7.692, -0.894, 4.723], [-6.156, 1.769, 4.716], [-1.544, -0.885, 4.717], [-3.075, 1.784, 4.713], [-9.248, -1.765, 5.353], [-4.615, -4.454, 5.364], [-3.072, -1.791, 5.361], [-7.692, -4.42, 5.337], [-6.138, -1.781, 5.344], [-4.61, 0.894, 5.329], [-3.083, 3.564, 5.342], [-1.54, 0.894, 5.353], [-7.697, -4.395, 7.213], [-4.598, 0.89, 7.202], [-6.129, -1.773, 7.225], [-3.089, 3.574, 7.224], [-9.277, -1.75, 7.241], [-4.618, -4.48, 7.261], [-1.54, 0.891, 7.244], [-3.053, -1.811, 7.255], [-9.231, -5.292, 7.804], [-3.075, -0.018, 7.82], [-7.704, -2.595, 7.824], [-6.115, -0.007, 7.843], [-4.608, -2.711, 7.891], [-6.205, -5.31, 7.898], [-4.569, 2.649, 7.9], [-0.024, 0.001, 7.912], [-9.117, -5.15, 9.631], [-3.365, -0.142, 9.651], [-7.735, -2.268, 9.654], [-5.773, -0.045, 9.708], [-4.548, -2.969, 9.76], [-6.476, -5.331, 9.806], [-4.411, 2.621, 9.824], [-0.117, -0.044, 9.828], [-1.944, -0.866, 11.15], [-7.858, -3.896, 11.096], [-6.024, 1.702, 11.147], [-9.296, -1.789, 11.192], [-2.686, 3.578, 11.24], [-0.93, 1.508, 11.266], [-6.96, -0.904, 11.28], [-4.496, -1.465, 11.34], [-3.452, 1.149, 11.409], [-5.412, -4.271, 11.432], [-6.127, -2.538, 12.123], [-4.383, 2.731, 12.174], [-7.083, -5.479, 12.195], [-2.905, -2.065, 12.658], [-7.799, -2.214, 12.644], [-8.748, -4.89, 12.678], [-1.986, 0.548, 12.708], [-6.893, 0.548, 12.692], [-8.652, -0.497, 13.45], [-4.646, -3.022, 13.481], [-9.513, -3.122, 13.441], [-2.849, 2.27, 13.515], [-3.721, -0.376, 13.534], [-7.054, -3.864, 13.607], [-5.306, 1.528, 13.632], [-1.267, -1.102, 13.647], [-6.208, -1.132, 13.678], [-8.065, -6.542, 13.711], [-3.033, -2.07, 14.47], [-2.132, 0.563, 14.509], [-7.033, 0.576, 14.473], [-8.877, -4.78, 14.473], [-7.956, -2.166, 14.472], [-4.665, -1.579, 15.021], [-3.764, 1.073, 15.033], [-5.57, -4.288, 15.007], [-2.81, 3.751, 15.01], [-9.584, -1.66, 15.012], [-4.597, 2.792, 15.808], [-0.596, 0.107, 15.808], [-5.519, 0.122, 15.794], [-7.34, -5.235, 15.793], [-6.432, -2.575, 15.788], [-7.967, -0.65, 16.029], [-3.97, -3.276, 16.031], [-8.888, -3.315, 16.053], [-3.057, -0.613, 16.066], [-2.12, 2.046, 16.038], [-4.83, -1.569, 16.826], [-3.908, 1.107, 16.836], [-5.739, -4.252, 16.812], [-2.978, 3.756, 16.832], [-6.666, -6.92, 16.823], [-6.436, -1.083, 17.353], [-5.518, 1.598, 17.362], [-7.357, -3.761, 17.352], [-1.516, -1.076, 17.374], [-8.281, -6.421, 17.366], [-3.295, -2.02, 18.177], [-2.369, 0.646, 18.174], [-7.292, 0.632, 18.157], [-9.145, -4.707, 18.182], [-8.215, -2.047, 18.168], [-6.674, -5.445, 18.379], [-5.753, -2.771, 18.382], [-10.678, -2.777, 18.416], [-4.828, -0.089, 18.402], [-3.913, 2.57, 18.415], [-6.599, -1.057, 19.159], [-5.676, 1.619, 19.181], [-7.526, -3.734, 19.164], [-1.673, -1.038, 19.193], [-8.448, -6.389, 19.182], [-8.227, -0.573, 19.714], [-4.223, -3.214, 19.71], [-9.155, -3.238, 19.745], [-3.301, -0.527, 19.733], [-2.386, 2.118, 19.754]]}}, {"contact_face": "(130)", "contact_strains_percent": [3.8, -6.5], "area_angstrom2": 32.8, "formula": "C32B23Ni29Si35", "electron_barrier_eV": 0.81, "hole_barrier_eV": 2.1, "interface_energy_J_per_m2": 0.98, "rough_electron_barrier_at_the_opposite_face_eV": 1.7, "k_mesh": [6, 6, 1], "largest_force_eV_per_angstrom": 0.077, "relaxation_settled": true, "thickest_mixed_layer_angstrom": 0.4, "contact_atoms": 52, "contact_atoms_over_3.6_angstrom_from_the_semiconductors": 35, "structure_from_the_learned_potential": {"lattice_angstrom": [[6.153, 0.0, 0.0], [3.077, 5.329, 0.0], [-0.05, -1.18, 34.735]], "species": ["B", "B", "Ni", "Ni", "Ni", "Ni", "B", "B", "Ni", "Ni", "B", "B", "Ni", "Ni", "Ni", "Si", "Si", "Si", "Si", "C", "C", "C", "C", "Si", "Si", "Si", "Si", "C", "C", "C", "C", "Si", "Si", "Si", "Si", "C", "C", "C", "C", "Si", "Si", "Si", "Si", "C", "C", "C", "C", "Si", "Si", "Si", "Si", "C", "C", "C", "C", "Si", "Si", "Si", "Si", "C", "C", "C", "C", "Si", "Si", "Si", "Si", "C", "C", "C", "C", "Si", "Si", "Si", "Si", "C", "C", "C", "C", "B", "Si", "Si", "Si", "Ni", "Ni", "Ni", "Ni", "B", "B", "Ni", "Ni", "Ni", "Ni", "B", "B", "B", "B", "Ni", "Ni", "Ni", "Ni", "B", "B", "B", "B", "Ni", "Ni", "Ni", "Ni", "B", "B", "B", "B", "Ni", "Ni", "Ni", "Ni", "B", "B"], "cartesian_positions_angstrom": [[7.693, 4.562, -14.919], [4.618, 4.562, -14.921], [4.598, 1.271, -14.688], [1.559, 1.272, -14.686], [3.08, 3.206, -14.405], [6.156, 3.222, -14.37], [3.079, 5.245, -14.174], [6.156, 5.212, -14.058], [7.824, 4.634, -12.885], [4.487, 4.634, -12.888], [4.602, 2.568, -12.873], [1.556, 2.569, -12.868], [6.156, 1.296, -12.705], [3.079, 1.357, -12.668], [6.155, 3.423, -11.794], [4.586, 4.482, -10.442], [7.721, 4.482, -10.44], [3.076, 1.776, -10.433], [6.153, 1.715, -10.341], [3.077, 3.558, -9.799], [6.153, 3.565, -9.755], [4.601, 0.892, -9.733], [1.551, 0.892, -9.734], [3.077, 3.558, -7.896], [6.154, 3.556, -7.883], [4.61, 0.888, -7.859], [1.544, 0.888, -7.859], [4.613, 2.67, -7.255], [1.541, 2.67, -7.256], [3.077, 5.328, -7.246], [6.154, 5.325, -7.238], [0.001, -0.001, -5.352], [1.54, 2.668, -5.357], [6.154, 5.328, -5.348], [4.616, 2.668, -5.357], [4.616, 0.89, -4.721], [6.154, 3.552, -4.718], [1.539, 0.89, -4.721], [3.077, 3.552, -4.719], [4.615, 0.888, -2.831], [6.153, 3.553, -2.831], [1.538, 0.888, -2.831], [3.077, 3.553, -2.831], [3.077, 1.776, -2.204], [4.615, 4.441, -2.204], [6.153, 1.776, -2.204], [7.692, 4.441, -2.204], [3.077, 1.776, -0.317], [4.615, 4.441, -0.317], [6.153, 1.776, -0.317], [7.692, 4.441, -0.317], [0.0, 0.0, 0.307], [1.538, 2.664, 0.307], [6.153, 5.329, 0.307], [4.615, 2.664, 0.307], [0.0, 0.0, 2.2], [1.538, 2.664, 2.2], [6.153, 5.329, 2.2], [4.615, 2.664, 2.2], [3.077, 1.776, 2.831], [4.615, 4.441, 2.831], [6.153, 1.776, 2.831], [7.692, 4.441, 2.831], [3.077, 1.776, 4.716], [4.613, 4.439, 4.714], [6.154, 1.773, 4.708], [7.692, 4.439, 4.718], [4.619, 0.89, 5.348], [6.15, 3.544, 5.345], [1.537, 0.887, 5.346], [3.077, 3.552, 5.359], [6.145, 3.534, 7.225], [1.532, 0.884, 7.227], [4.627, 0.894, 7.23], [3.078, 3.557, 7.247], [6.16, 5.317, 7.807], [7.686, 2.66, 7.862], [6.156, 0.006, 7.885], [4.611, 2.663, 7.898], [6.142, 0.002, 9.449], [6.212, 5.29, 9.647], [1.543, 2.683, 9.74], [4.559, 2.678, 9.811], [7.948, 4.615, 10.82], [4.42, 4.713, 10.834], [6.162, 1.479, 10.931], [3.009, 1.637, 11.031], [6.141, 3.576, 11.067], [1.482, 0.853, 12.337], [7.544, 2.879, 12.612], [4.648, 2.782, 12.629], [6.092, 4.882, 12.784], [3.058, 4.852, 12.924], [3.024, 1.607, 13.053], [6.095, 1.501, 13.091], [7.633, 4.225, 14.127], [4.582, 4.155, 14.152], [1.522, 0.862, 14.47], [4.536, 0.911, 14.398], [3.013, 2.844, 14.684], [6.117, 2.811, 14.727], [6.118, 4.844, 14.908], [3.018, 4.861, 14.945], [1.496, 2.145, 16.083], [4.563, 2.145, 16.058], [4.569, 4.167, 16.309], [7.645, 4.167, 16.307], [3.036, 0.784, 16.572], [6.102, 0.788, 16.572], [6.104, 2.804, 16.827], [3.032, 2.805, 16.81], [4.567, 5.43, 17.954], [7.644, 5.431, 17.95], [4.57, 2.119, 18.2], [1.49, 2.116, 18.205], [6.107, 4.064, 18.46], [3.03, 4.077, 18.438], [6.106, 0.772, 18.727], [3.03, 0.763, 18.711]]}, "structure_relaxed_in_r2scan": {"lattice_angstrom": [[6.153, 0.0, 0.0], [3.077, 5.329, 0.0], [-0.058, -1.148, 34.737]], "species": ["B", "B", "Ni", "Ni", "Ni", "Ni", "B", "B", "Ni", "Ni", "B", "B", "Ni", "Ni", "Ni", "Si", "Si", "Si", "Si", "C", "C", "C", "C", "Si", "Si", "Si", "Si", "C", "C", "C", "C", "Si", "Si", "Si", "Si", "C", "C", "C", "C", "Si", "Si", "Si", "Si", "C", "C", "C", "C", "Si", "Si", "Si", "Si", "C", "C", "C", "C", "Si", "Si", "Si", "Si", "C", "C", "C", "C", "Si", "Si", "Si", "Si", "C", "C", "C", "C", "Si", "Si", "Si", "Si", "C", "C", "C", "C", "B", "Si", "Si", "Si", "Ni", "Ni", "Ni", "Ni", "B", "B", "Ni", "Ni", "Ni", "Ni", "B", "B", "B", "B", "Ni", "Ni", "Ni", "Ni", "B", "B", "B", "B", "Ni", "Ni", "Ni", "Ni", "B", "B", "B", "B", "Ni", "Ni", "Ni", "Ni", "B", "B"], "cartesian_positions_angstrom": [[7.697, 4.564, -14.908], [4.614, 4.566, -14.91], [4.595, 1.272, -14.689], [1.561, 1.273, -14.685], [3.086, 3.22, -14.436], [6.153, 3.242, -14.371], [3.079, 5.265, -14.173], [6.159, 5.222, -14.049], [7.844, 4.62, -12.886], [4.469, 4.626, -12.887], [4.577, 2.562, -12.802], [1.574, 2.555, -12.798], [6.149, 1.309, -12.695], [3.081, 1.34, -12.654], [6.154, 3.45, -11.789], [4.584, 4.482, -10.425], [7.723, 4.483, -10.425], [3.076, 1.786, -10.444], [6.153, 1.717, -10.344], [3.077, 3.56, -9.786], [6.154, 3.56, -9.759], [4.601, 0.896, -9.73], [1.552, 0.896, -9.731], [3.077, 3.555, -7.892], [6.154, 3.552, -7.881], [4.611, 0.886, -7.861], [1.542, 0.886, -7.861], [4.614, 2.668, -7.248], [1.539, 2.668, -7.248], [3.076, 5.326, -7.238], [6.153, 5.322, -7.236], [-0.0, -0.003, -5.352], [1.539, 2.666, -5.356], [6.153, 5.325, -5.35], [4.614, 2.666, -5.356], [4.615, 0.888, -4.716], [6.153, 3.55, -4.714], [1.538, 0.888, -4.716], [3.077, 3.551, -4.714], [4.615, 0.888, -2.831], [6.153, 3.553, -2.831], [1.538, 0.888, -2.831], [3.077, 3.553, -2.831], [3.077, 1.776, -2.204], [4.615, 4.441, -2.204], [6.153, 1.776, -2.204], [7.692, 4.441, -2.204], [3.077, 1.776, -0.317], [4.615, 4.441, -0.317], [6.153, 1.776, -0.317], [7.692, 4.441, -0.317], [0.0, 0.0, 0.307], [1.538, 2.664, 0.307], [6.153, 5.329, 0.307], [4.615, 2.664, 0.307], [0.0, 0.0, 2.2], [1.538, 2.664, 2.2], [6.153, 5.329, 2.2], [4.615, 2.664, 2.2], [3.077, 1.776, 2.831], [4.615, 4.441, 2.831], [6.153, 1.776, 2.831], [7.692, 4.441, 2.831], [3.08, 1.777, 4.718], [4.616, 4.439, 4.716], [6.157, 1.774, 4.711], [7.694, 4.44, 4.72], [4.622, 0.89, 5.346], [6.152, 3.546, 5.344], [1.541, 0.886, 5.344], [3.08, 3.553, 5.355], [6.149, 3.539, 7.227], [1.542, 0.883, 7.228], [4.631, 0.893, 7.232], [3.085, 3.555, 7.246], [6.168, 5.321, 7.818], [7.692, 2.659, 7.846], [6.164, 0.006, 7.883], [4.616, 2.66, 7.892], [6.154, 0.007, 9.44], [6.228, 5.303, 9.664], [1.537, 2.662, 9.713], [4.561, 2.661, 9.804], [7.981, 4.575, 10.792], [4.426, 4.698, 10.826], [6.184, 1.478, 10.907], [2.986, 1.66, 11.026], [6.15, 3.57, 11.062], [1.472, 0.834, 12.346], [7.536, 2.864, 12.622], [4.646, 2.764, 12.613], [6.105, 4.879, 12.771], [3.054, 4.823, 12.919], [3.011, 1.602, 13.057], [6.098, 1.484, 13.084], [7.625, 4.21, 14.136], [4.584, 4.146, 14.153], [1.513, 0.858, 14.476], [4.538, 0.901, 14.4], [3.012, 2.826, 14.684], [6.114, 2.796, 14.727], [6.107, 4.831, 14.904], [3.018, 4.849, 14.946], [1.488, 2.149, 16.09], [4.558, 2.153, 16.054], [4.559, 4.184, 16.328], [7.634, 4.179, 16.315], [3.034, 0.787, 16.554], [6.092, 0.786, 16.568], [6.099, 2.81, 16.83], [3.024, 2.813, 16.82], [4.56, 5.459, 17.952], [7.636, 5.462, 17.949], [4.565, 2.158, 18.209], [1.475, 2.151, 18.22], [6.098, 4.097, 18.444], [3.017, 4.1, 18.423], [6.095, 0.795, 18.734], [3.023, 0.797, 18.703]]}}, {"contact_face": "(001)", "contact_strains_percent": [0.6, -1.7], "area_angstrom2": 73.8, "formula": "C81B56Ni63Si90", "electron_barrier_eV": 1.06, "hole_barrier_eV": 1.85, "interface_energy_J_per_m2": 1.64, "rough_electron_barrier_at_the_opposite_face_eV": 1.57, "k_mesh": [4, 4, 1], "largest_force_eV_per_angstrom": 0.059, "relaxation_settled": true, "thickest_mixed_layer_angstrom": 0.0, "contact_atoms": 119, "contact_atoms_over_3.6_angstrom_from_the_semiconductors": 81, "structure_from_the_learned_potential": {"lattice_angstrom": [[6.153, 5.329, 0.0], [-4.615, 7.993, 0.0], [3.747, 0.318, 37.897]], "species": ["Ni", "Ni", "Ni", "B", "B", "B", "B", "Ni", "B", "Ni", "Ni", "B", "Ni", "B", "Ni", "Ni", "Ni", "Ni", "Ni", "Ni", "B", "B", "B", "Ni", "B", "B", "B", "B", "Ni", "Ni", "Ni", "Ni", "Ni", "Ni", "Ni", "B", "B", "B", "B", "B", "Ni", "Si", "Si", "Si", "Si", "Si", "Si", "Si", "Si", "Si", "C", "C", "C", "C", "C", "C", "C", "C", "C", "Si", "Si", "Si", "Si", "Si", "Si", "Si", "Si", "Si", "C", "C", "C", "C", "C", "C", "C", "C", "C", "Si", "Si", "Si", "Si", "Si", "Si", "Si", "Si", "Si", "C", "C", "C", "C", "C", "C", "C", "C", "C", "Si", "Si", "Si", "Si", "Si", "Si", "Si", "Si", "Si", "C", "C", "C", "C", "C", "C", "C", "C", "C", "Si", "Si", "Si", "Si", "Si", "Si", "Si", "Si", "Si", "C", "C", "C", "C", "C", "C", "C", "C", "C", "Si", "Si", "Si", "Si", "Si", "Si", "Si", "Si", "Si", "C", "C", "C", "C", "C", "C", "C", "C", "C", "Si", "Si", "Si", "Si", "Si", "Si", "Si", "Si", "Si", "C", "C", "C", "C", "C", "C", "C", "C", "C", "Si", "Si", "Si", "Si", "Si", "Si", "Si", "Si", "Si", "C", "C", "C", "C", "C", "C", "C", "C", "C", "Si", "Si", "Si", "Si", "Si", "Si", "Si", "Si", "Si", "C", "C", "C", "C", "C", "C", "C", "C", "C", "Si", "Si", "Si", "Si", "Si", "Si", "Si", "Si", "Si", "B", "B", "Ni", "Ni", "Ni", "Ni", "Ni", "Ni", "B", "B", "B", "B", "B", "Ni", "B", "Ni", "B", "Ni", "Ni", "Ni", "Ni", "Ni", "Ni", "B", "Ni", "B", "B", "B", "Ni", "Ni", "B", "Ni", "Ni", "B", "Ni", "B", "B", "B", "B", "B", "B", "B", "B", "Ni", "Ni", "Ni", "Ni", "Ni", "Ni", "Ni", "B", "B", "B", "B", "B", "B", "B", "Ni", "Ni", "Ni", "Ni", "Ni", "Ni", "Ni", "B", "B", "B", "B", "B", "B", "B", "Ni", "Ni", "Ni", "Ni", "Ni", "Ni", "Ni"], "cartesian_positions_angstrom": [[-1.727, 7.531, -15.518], [3.309, 10.216, -15.514], [2.211, 7.522, -15.498], [4.138, 6.75, -15.492], [-0.888, 4.115, -15.498], [0.226, 6.762, -15.493], [-3.754, 6.776, -15.487], [0.003, 2.205, -15.47], [1.324, 9.45, -15.475], [5.048, 4.838, -15.449], [1.117, 4.855, -15.452], [-2.643, 9.449, -15.456], [-0.627, 10.194, -15.419], [3.068, 4.074, -15.392], [4.163, 8.325, -14.095], [-3.691, 8.33, -14.079], [-0.868, 5.64, -14.061], [0.289, 8.25, -14.039], [1.997, 2.921, -14.025], [3.102, 5.604, -14.005], [5.072, 6.415, -14.007], [-2.807, 6.434, -13.988], [2.242, 9.084, -13.964], [1.341, 10.986, -13.951], [0.008, 3.715, -13.954], [-1.732, 9.05, -13.945], [1.142, 6.377, -13.938], [3.922, 3.706, -13.721], [-1.706, 7.552, -12.7], [-2.838, 4.922, -12.686], [5.167, 4.966, -12.673], [0.966, 4.85, -12.666], [-0.607, 9.953, -12.664], [2.243, 7.517, -12.659], [-0.2, 2.213, -12.626], [-3.656, 6.936, -12.483], [4.086, 6.782, -12.479], [-0.978, 4.146, -12.459], [1.377, 9.46, -12.449], [0.215, 6.823, -12.446], [3.076, 3.924, -11.87], [-3.097, 7.082, -10.467], [-1.503, 9.768, -10.465], [1.533, 9.729, -10.435], [0.009, 7.087, -10.428], [-1.536, 4.432, -10.421], [3.087, 7.1, -10.398], [-0.026, 1.809, -10.383], [4.679, 4.491, -10.363], [1.464, 4.492, -10.362], [-3.075, 8.886, -9.846], [3.073, 3.567, -9.796], [-1.543, 6.209, -9.796], [-0.002, 8.857, -9.767], [3.089, 8.871, -9.764], [1.541, 11.509, -9.763], [1.544, 6.237, -9.715], [-0.014, 3.563, -9.7], [4.623, 6.236, -9.696], [-3.072, 8.883, -7.918], [-1.541, 6.215, -7.899], [3.074, 3.564, -7.894], [-0.001, 8.877, -7.886], [1.544, 11.535, -7.881], [3.082, 8.88, -7.875], [1.54, 6.228, -7.848], [-0.008, 3.56, -7.839], [4.615, 6.224, -7.835], [1.545, 2.662, -7.262], [-0.008, 10.66, -7.264], [-1.544, 7.992, -7.267], [-4.604, 7.991, -7.258], [-3.073, 5.326, -7.249], [3.075, 5.326, -7.235], [1.539, 8.004, -7.237], [-0.004, 5.34, -7.235], [4.612, 7.998, -7.219], [3.08, 10.659, -5.356], [-1.54, 7.994, -5.366], [-0.002, 10.659, -5.362], [4.614, 7.996, -5.339], [-0.002, 5.335, -5.348], [1.54, 7.999, -5.35], [0.008, -0.001, -5.359], [1.543, 2.662, -5.36], [3.077, 5.326, -5.346], [1.538, 11.545, -4.724], [-3.075, 8.882, -4.722], [3.077, 3.55, -4.718], [3.077, 8.885, -4.712], [-1.54, 6.22, -4.718], [-0.003, 8.883, -4.723], [4.618, 6.214, -4.718], [0.005, 3.554, -4.718], [1.539, 6.22, -4.716], [1.538, 11.546, -2.831], [-3.077, 8.882, -2.831], [3.077, 3.553, -2.831], [3.077, 8.882, -2.831], [-1.538, 6.217, -2.831], [0.0, 8.882, -2.831], [4.615, 6.217, -2.831], [0.0, 3.553, -2.831], [1.538, 6.217, -2.831], [4.615, 4.441, -2.204], [0.0, 1.776, -2.204], [1.538, 4.441, -2.204], [1.538, 9.77, -2.204], [-3.077, 7.105, -2.204], [-1.538, 9.77, -2.204], [3.077, 7.105, -2.204], [-1.538, 4.441, -2.204], [0.0, 7.105, -2.204], [4.615, 4.441, -0.317], [0.0, 1.776, -0.317], [1.538, 4.441, -0.317], [1.538, 9.77, -0.317], [-3.077, 7.105, -0.317], [-1.538, 9.77, -0.317], [3.077, 7.105, -0.317], [-1.538, 4.441, -0.317], [0.0, 7.105, -0.317], [3.077, 10.658, 0.307], [-1.538, 7.993, 0.307], [0.0, 10.658, 0.307], [4.615, 7.993, 0.307], [0.0, 5.329, 0.307], [1.538, 7.993, 0.307], [0.0, 0.0, 0.307], [1.538, 2.664, 0.307], [3.077, 5.329, 0.307], [3.077, 10.658, 2.2], [-1.538, 7.993, 2.2], [0.0, 10.658, 2.2], [4.615, 7.993, 2.2], [0.0, 5.329, 2.2], [1.538, 7.993, 2.2], [0.0, 0.0, 2.2], [1.538, 2.664, 2.2], [3.077, 5.329, 2.2], [4.615, 4.441, 2.831], [0.0, 1.776, 2.831], [1.538, 4.441, 2.831], [1.538, 9.77, 2.831], [-3.077, 7.105, 2.831], [-1.538, 9.77, 2.831], [3.077, 7.105, 2.831], [-1.538, 4.441, 2.831], [0.0, 7.105, 2.831], [4.617, 4.435, 4.714], [0.006, 1.773, 4.716], [1.542, 4.443, 4.712], [1.532, 9.767, 4.72], [-3.079, 7.099, 4.726], [-1.541, 9.764, 4.719], [3.078, 7.106, 4.715], [-1.537, 4.442, 4.718], [-0.004, 7.106, 4.722], [1.534, 11.539, 5.36], [-3.075, 8.873, 5.361], [3.078, 3.547, 5.34], [3.074, 8.887, 5.34], [-1.54, 6.216, 5.363], [-0.008, 8.88, 5.362], [4.621, 6.212, 5.331], [0.008, 3.554, 5.336], [1.536, 6.221, 5.342], [4.623, 6.207, 7.206], [0.014, 3.553, 7.215], [3.075, 3.544, 7.22], [3.074, 8.894, 7.22], [1.534, 6.224, 7.224], [1.532, 11.536, 7.253], [-0.013, 8.881, 7.255], [-3.07, 8.865, 7.254], [-1.54, 6.213, 7.257], [-1.535, 2.664, 7.791], [3.077, 5.325, 7.815], [1.54, 8.008, 7.855], [1.548, 2.654, 7.861], [0.004, 5.323, 7.869], [1.538, 13.307, 7.874], [-3.08, 5.333, 7.9], [-0.019, 10.657, 7.897], [-1.537, 7.978, 7.922], [-1.517, 2.666, 9.643], [3.079, 5.343, 9.682], [1.552, 8.025, 9.738], [1.549, 2.655, 9.754], [0.023, 5.311, 9.764], [1.526, 13.296, 9.771], [-0.05, 10.659, 9.803], [-3.079, 5.328, 9.808], [-1.54, 7.962, 9.844], [4.615, 6.237, 10.29], [1.562, 6.256, 10.308], [0.007, 3.511, 10.332], [3.128, 8.872, 10.352], [-3.098, 8.865, 10.415], [3.033, 3.616, 10.434], [0.001, 8.867, 10.435], [1.488, 11.512, 10.447], [-1.507, 6.172, 10.468], [1.921, 6.309, 12.13], [4.435, 6.51, 12.141], [3.517, 8.78, 12.204], [-0.06, 3.182, 12.208], [-3.382, 9.031, 12.288], [0.067, 8.894, 12.337], [1.232, 11.289, 12.341], [2.87, 4.065, 12.361], [-1.351, 5.906, 12.369], [0.161, 6.978, 13.334], [-3.752, 7.236, 13.415], [0.705, 4.888, 13.422], [-1.784, 8.018, 13.543], [1.897, 8.077, 13.567], [3.013, 10.488, 13.579], [-0.76, 10.558, 13.629], [4.906, 5.038, 13.654], [0.943, 6.675, 14.907], [4.888, 6.676, 14.905], [-0.168, 3.94, 14.929], [-2.972, 6.752, 14.947], [-1.871, 9.438, 14.981], [-1.038, 5.913, 14.982], [3.798, 4.042, 15.009], [0.736, 0.64, 15.028], [2.061, 9.404, 15.052], [1.833, 3.281, 15.042], [2.906, 5.945, 15.05], [3.991, 8.576, 15.08], [0.066, 8.653, 15.113], [1.188, 11.282, 15.142], [-0.194, 2.482, 16.375], [-1.103, 4.403, 16.416], [0.891, 5.164, 16.437], [3.938, 7.073, 16.429], [0.007, 7.057, 16.441], [1.759, 1.768, 16.44], [-1.926, 7.845, 16.462], [-3.014, 5.205, 16.477], [2.837, 4.436, 16.459], [1.992, 7.826, 16.477], [4.876, 5.194, 16.489], [-3.918, 7.114, 16.484], [-0.837, 10.531, 16.516], [1.108, 9.761, 16.506], [-3.008, 6.727, 17.975], [-1.926, 9.378, 17.953], [3.787, 4.056, 17.963], [-0.173, 4.036, 17.922], [4.883, 6.713, 17.938], [0.926, 6.702, 17.95], [2.043, 9.378, 17.969], [-1.065, 5.952, 17.949], [0.024, 8.612, 17.963], [1.14, 11.298, 17.978], [1.771, 3.287, 17.95], [0.691, 0.638, 17.954], [2.874, 5.949, 17.957], [3.985, 8.614, 17.939], [-3.942, 7.088, 19.466], [1.763, 1.754, 19.446], [2.861, 4.422, 19.444], [-1.092, 4.418, 19.428], [3.965, 7.091, 19.434], [0.003, 7.086, 19.439], [1.109, 9.758, 19.457], [4.875, 5.183, 19.447], [-0.188, 2.512, 19.431], [0.906, 5.175, 19.434], [3.118, 10.513, 19.454], [2.013, 7.849, 19.445], [-1.945, 7.842, 19.454], [-0.844, 10.509, 19.45], [-3.027, 6.703, 20.977], [-1.93, 9.366, 20.937], [3.794, 4.049, 20.931], [-0.17, 4.052, 20.922], [4.892, 6.707, 20.926], [0.927, 6.717, 20.917], [2.041, 9.39, 20.947], [-1.083, 5.956, 20.943], [0.02, 8.622, 20.94], [1.133, 11.287, 20.958], [1.779, 3.288, 20.925], [0.681, 0.607, 20.95], [2.888, 5.955, 20.918], [3.989, 8.629, 20.933]]}, "structure_relaxed_in_r2scan": {"lattice_angstrom": [[6.153, 5.329, 0.0], [-4.615, 7.993, 0.0], [3.752, 0.291, 37.885]], "species": ["Ni", "Ni", "Ni", "B", "B", "B", "B", "Ni", "B", "Ni", "Ni", "B", "Ni", "B", "Ni", "Ni", "Ni", "Ni", "Ni", "Ni", "B", "B", "B", "Ni", "B", "B", "B", "B", "Ni", "Ni", "Ni", "Ni", "Ni", "Ni", "Ni", "B", "B", "B", "B", "B", "Ni", "Si", "Si", "Si", "Si", "Si", "Si", "Si", "Si", "Si", "C", "C", "C", "C", "C", "C", "C", "C", "C", "Si", "Si", "Si", "Si", "Si", "Si", "Si", "Si", "Si", "C", "C", "C", "C", "C", "C", "C", "C", "C", "Si", "Si", "Si", "Si", "Si", "Si", "Si", "Si", "Si", "C", "C", "C", "C", "C", "C", "C", "C", "C", "Si", "Si", "Si", "Si", "Si", "Si", "Si", "Si", "Si", "C", "C", "C", "C", "C", "C", "C", "C", "C", "Si", "Si", "Si", "Si", "Si", "Si", "Si", "Si", "Si", "C", "C", "C", "C", "C", "C", "C", "C", "C", "Si", "Si", "Si", "Si", "Si", "Si", "Si", "Si", "Si", "C", "C", "C", "C", "C", "C", "C", "C", "C", "Si", "Si", "Si", "Si", "Si", "Si", "Si", "Si", "Si", "C", "C", "C", "C", "C", "C", "C", "C", "C", "Si", "Si", "Si", "Si", "Si", "Si", "Si", "Si", "Si", "C", "C", "C", "C", "C", "C", "C", "C", "C", "Si", "Si", "Si", "Si", "Si", "Si", "Si", "Si", "Si", "C", "C", "C", "C", "C", "C", "C", "C", "C", "Si", "Si", "Si", "Si", "Si", "Si", "Si", "Si", "Si", "B", "B", "Ni", "Ni", "Ni", "Ni", "Ni", "Ni", "B", "B", "B", "B", "B", "Ni", "B", "Ni", "B", "Ni", "Ni", "Ni", "Ni", "Ni", "Ni", "B", "Ni", "B", "B", "B", "Ni", "Ni", "B", "Ni", "Ni", "B", "Ni", "B", "B", "B", "B", "B", "B", "B", "B", "Ni", "Ni", "Ni", "Ni", "Ni", "Ni", "Ni", "B", "B", "B", "B", "B", "B", "B", "Ni", "Ni", "Ni", "Ni", "Ni", "Ni", "Ni", "B", "B", "B", "B", "B", "B", "B", "Ni", "Ni", "Ni", "Ni", "Ni", "Ni", "Ni"], "cartesian_positions_angstrom": [[-1.738, 7.563, -15.504], [3.299, 10.245, -15.495], [2.199, 7.539, -15.472], [4.128, 6.773, -15.476], [-0.897, 4.142, -15.487], [0.209, 6.784, -15.478], [-3.767, 6.811, -15.472], [-0.004, 2.235, -15.445], [1.312, 9.47, -15.461], [5.039, 4.877, -15.426], [1.109, 4.888, -15.44], [-2.654, 9.486, -15.45], [-0.641, 10.213, -15.406], [3.059, 4.103, -15.378], [4.154, 8.347, -14.085], [-3.708, 8.363, -14.065], [-0.876, 5.662, -14.045], [0.274, 8.282, -14.039], [1.99, 2.96, -14.01], [3.106, 5.621, -13.963], [5.051, 6.442, -13.973], [-2.825, 6.477, -13.974], [2.224, 9.108, -13.945], [1.32, 11.005, -13.966], [-0.014, 3.747, -13.935], [-1.746, 9.092, -13.935], [1.118, 6.397, -13.914], [3.938, 3.734, -13.731], [-1.696, 7.614, -12.695], [-2.849, 4.962, -12.707], [5.189, 4.983, -12.642], [0.949, 4.854, -12.632], [-0.603, 9.979, -12.64], [2.232, 7.53, -12.671], [-0.194, 2.238, -12.612], [-3.638, 6.947, -12.474], [4.076, 6.838, -12.443], [-1.016, 4.15, -12.448], [1.384, 9.475, -12.438], [0.197, 6.851, -12.446], [3.078, 3.957, -11.872], [-3.106, 7.072, -10.468], [-1.49, 9.73, -10.465], [1.528, 9.714, -10.427], [0.011, 7.069, -10.429], [-1.523, 4.417, -10.426], [3.103, 7.094, -10.404], [-0.02, 1.794, -10.388], [4.686, 4.474, -10.348], [1.472, 4.476, -10.335], [-3.074, 8.874, -9.844], [3.076, 3.548, -9.815], [-1.547, 6.197, -9.798], [0.005, 8.835, -9.749], [3.094, 8.864, -9.766], [1.543, 11.494, -9.752], [1.555, 6.226, -9.72], [-0.007, 3.549, -9.694], [4.631, 6.219, -9.694], [-3.07, 8.874, -7.913], [-1.542, 6.205, -7.9], [3.076, 3.554, -7.889], [-0.001, 8.862, -7.877], [1.543, 11.521, -7.874], [3.085, 8.872, -7.878], [1.545, 6.221, -7.85], [-0.001, 3.55, -7.834], [4.622, 6.213, -7.833], [1.549, 2.654, -7.258], [-0.008, 10.648, -7.259], [-1.544, 7.981, -7.26], [-4.601, 7.98, -7.253], [-3.071, 5.317, -7.245], [3.08, 5.318, -7.235], [1.545, 7.994, -7.234], [-0.0, 5.333, -7.236], [4.616, 7.989, -7.219], [3.08, 10.653, -5.354], [-1.541, 7.987, -5.362], [-0.003, 10.653, -5.359], [4.614, 7.991, -5.339], [-0.002, 5.331, -5.349], [1.541, 7.994, -5.348], [0.009, -0.006, -5.357], [1.545, 2.657, -5.356], [3.078, 5.321, -5.345], [1.538, 11.54, -4.722], [-3.074, 8.878, -4.719], [3.078, 3.547, -4.716], [3.078, 8.88, -4.71], [-1.539, 6.215, -4.716], [-0.002, 8.878, -4.721], [4.619, 6.21, -4.717], [0.005, 3.55, -4.718], [1.54, 6.215, -4.715], [1.538, 11.546, -2.831], [-3.077, 8.882, -2.831], [3.077, 3.553, -2.831], [3.077, 8.882, -2.831], [-1.538, 6.217, -2.831], [0.0, 8.882, -2.831], [4.615, 6.217, -2.831], [0.0, 3.553, -2.831], [1.538, 6.217, -2.831], [4.615, 4.441, -2.204], [0.0, 1.776, -2.204], [1.538, 4.441, -2.204], [1.538, 9.77, -2.204], [-3.077, 7.105, -2.204], [-1.538, 9.77, -2.204], [3.077, 7.105, -2.204], [-1.538, 4.441, -2.204], [0.0, 7.105, -2.204], [4.615, 4.441, -0.317], [0.0, 1.776, -0.317], [1.538, 4.441, -0.317], [1.538, 9.77, -0.317], [-3.077, 7.105, -0.317], [-1.538, 9.77, -0.317], [3.077, 7.105, -0.317], [-1.538, 4.441, -0.317], [0.0, 7.105, -0.317], [3.077, 10.658, 0.307], [-1.538, 7.993, 0.307], [0.0, 10.658, 0.307], [4.615, 7.993, 0.307], [0.0, 5.329, 0.307], [1.538, 7.993, 0.307], [0.0, 0.0, 0.307], [1.538, 2.664, 0.307], [3.077, 5.329, 0.307], [3.077, 10.658, 2.2], [-1.538, 7.993, 2.2], [0.0, 10.658, 2.2], [4.615, 7.993, 2.2], [0.0, 5.329, 2.2], [1.538, 7.993, 2.2], [0.0, 0.0, 2.2], [1.538, 2.664, 2.2], [3.077, 5.329, 2.2], [4.615, 4.441, 2.831], [0.0, 1.776, 2.831], [1.538, 4.441, 2.831], [1.538, 9.77, 2.831], [-3.077, 7.105, 2.831], [-1.538, 9.77, 2.831], [3.077, 7.105, 2.831], [-1.538, 4.441, 2.831], [0.0, 7.105, 2.831], [4.618, 4.436, 4.714], [0.006, 1.774, 4.715], [1.542, 4.442, 4.712], [1.533, 9.769, 4.72], [-3.078, 7.101, 4.724], [-1.541, 9.765, 4.718], [3.079, 7.108, 4.715], [-1.536, 4.444, 4.717], [-0.004, 7.107, 4.72], [1.536, 11.541, 5.36], [-3.074, 8.874, 5.36], [3.079, 3.548, 5.338], [3.075, 8.889, 5.341], [-1.54, 6.217, 5.361], [-0.007, 8.881, 5.358], [4.622, 6.213, 5.332], [0.008, 3.554, 5.336], [1.537, 6.221, 5.34], [4.624, 6.209, 7.207], [0.014, 3.553, 7.215], [3.078, 3.544, 7.218], [3.075, 8.896, 7.222], [1.534, 6.225, 7.221], [1.534, 11.54, 7.254], [-0.011, 8.882, 7.252], [-3.069, 8.866, 7.255], [-1.539, 6.217, 7.255], [-1.533, 2.665, 7.793], [3.077, 5.327, 7.808], [1.541, 8.01, 7.849], [1.551, 2.656, 7.858], [0.003, 5.324, 7.862], [1.538, 13.312, 7.88], [-3.078, 5.337, 7.896], [-0.015, 10.658, 7.892], [-1.535, 7.981, 7.918], [-1.517, 2.665, 9.647], [3.076, 5.342, 9.672], [1.55, 8.02, 9.734], [1.549, 2.659, 9.752], [0.014, 5.309, 9.758], [1.524, 13.3, 9.785], [-0.045, 10.663, 9.799], [-3.076, 5.324, 9.809], [-1.535, 7.962, 9.845], [4.605, 6.239, 10.299], [1.552, 6.249, 10.295], [0.009, 3.514, 10.332], [3.125, 8.866, 10.346], [-3.093, 8.867, 10.418], [3.038, 3.616, 10.428], [0.008, 8.87, 10.431], [1.494, 11.515, 10.453], [-1.507, 6.174, 10.47], [1.896, 6.289, 12.111], [4.32, 6.444, 12.149], [3.552, 8.801, 12.187], [-0.06, 3.198, 12.215], [-3.362, 9.025, 12.292], [0.098, 8.905, 12.326], [1.243, 11.275, 12.344], [2.893, 4.079, 12.351], [-1.34, 5.886, 12.366], [0.165, 7.002, 13.36], [-3.723, 7.22, 13.435], [0.712, 4.919, 13.412], [-1.762, 8.015, 13.523], [1.919, 8.074, 13.534], [3.023, 10.477, 13.576], [-0.758, 10.551, 13.596], [4.97, 5.056, 13.653], [0.945, 6.678, 14.926], [4.884, 6.679, 14.895], [-0.188, 3.954, 14.917], [-2.97, 6.75, 14.966], [-1.876, 9.442, 14.98], [-1.032, 5.926, 14.987], [3.788, 4.051, 14.983], [0.744, 0.647, 15.054], [2.044, 9.401, 15.044], [1.824, 3.277, 15.038], [2.893, 5.949, 15.078], [3.988, 8.572, 15.067], [0.084, 8.63, 15.082], [1.191, 11.271, 15.119], [-0.195, 2.494, 16.388], [-1.098, 4.406, 16.417], [0.892, 5.148, 16.437], [3.951, 7.077, 16.432], [0.025, 7.056, 16.453], [1.768, 1.781, 16.452], [-1.912, 7.858, 16.452], [-3.014, 5.191, 16.465], [2.854, 4.427, 16.448], [2.0, 7.842, 16.49], [4.881, 5.195, 16.471], [-3.909, 7.106, 16.478], [-0.821, 10.52, 16.478], [1.118, 9.755, 16.504], [-3.01, 6.73, 17.974], [-1.931, 9.389, 17.95], [3.784, 4.051, 17.954], [-0.18, 4.049, 17.933], [4.878, 6.714, 17.941], [0.913, 6.705, 17.961], [2.032, 9.387, 17.976], [-1.085, 5.964, 17.959], [0.02, 8.622, 17.97], [1.129, 11.307, 17.973], [1.758, 3.298, 17.959], [0.678, 0.641, 17.958], [2.86, 5.947, 17.958], [3.974, 8.623, 17.935], [-3.94, 7.091, 19.461], [1.76, 1.763, 19.445], [2.86, 4.419, 19.441], [-1.1, 4.423, 19.432], [3.962, 7.09, 19.434], [-0.002, 7.089, 19.447], [1.111, 9.761, 19.462], [4.878, 5.182, 19.448], [-0.189, 2.516, 19.435], [0.907, 5.175, 19.444], [3.116, 10.515, 19.457], [2.016, 7.848, 19.44], [-1.943, 7.849, 19.456], [-0.836, 10.51, 19.439], [-3.042, 6.716, 20.971], [-1.941, 9.378, 20.935], [3.784, 4.053, 20.929], [-0.18, 4.054, 20.923], [4.876, 6.709, 20.924], [0.917, 6.723, 20.919], [2.033, 9.394, 20.944], [-1.102, 5.964, 20.941], [0.0, 8.634, 20.952], [1.114, 11.297, 20.951], [1.761, 3.297, 20.938], [0.67, 0.62, 20.941], [2.867, 5.957, 20.914], [3.975, 8.632, 20.931]]}}], "notes_on_the_results": {"notes": ["the search could add or remove atoms at the chemical potentials given, as if from a reservoir, and the interface energy includes what that gained; had the two crystals been their only source, with pure elements left over, the same cells would give 1.91 J/m², or less if those elements reacted in turn"]}, "run_times": ["structure search with the learned potential PET-MAD, 8 runs (119 to 290 atoms): 589 to 2,217 s each on 16 vCPUs (AMD EPYC).", "r²SCAN relaxation in our DFT code, 3 runs (119 to 290 atoms): 108 to 262 s each on 16 vCPUs (Intel Xeon).", "r²SCAN single point in our DFT code (244 atoms): 2,103 s on 16 vCPUs (Intel Xeon).", "r²SCAN single point in our DFT code, 2 runs (119 to 290 atoms): 341 to 410 s each on 16 vCPUs (Intel Xeon)."]}